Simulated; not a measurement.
{"material": "amorphous Si₀.₆La₀.₄O₁.₈ on monolayer WSe₂", "family": "amorphous insulators on monolayer channels", "design": {"channel": "WSe2", "host": "Si", "guest": "La", "share": 0.4, "nitrogen": 0}, "what": "one cell of amorphous Si₀.₆La₀.₄O₁.₈", "formula": "La16O72Si24", "method": "Quenched from the melt with the learned potential PET-MAD, which also gave the vibrations, and relaxed with its cell in r²SCAN (our DFT code). The gap with vibrations is from one snapshot, so its difference from the gap at rest is noisy. A gap is at Γ. It passes over one filled level for every 20 anions, and up to as many empty ones that are spread over fewer than ten atoms. The optical permittivity is from r²SCAN in VASP.", "check_against_measurements": {"summary": "This method failed its check, against 20 barriers for holes by photoemission on MoS₂ and WS₂ of one or more layers. A change of insulator was 1.31 eV off (root mean square), where 0.5 was allowed and predicting no change gives 1.28. The values were 1.0 eV off, and the worst, one each of TiO₂ and ZnO, 2.5 eV. Three changes of channel on silica were 0.95 eV off, against 0.57. Six conduction edges by internal photoemission were from 0.4 eV too low to 1.4 eV too high. These figures are from before hydrogen was tethered to the anions in the melt. The channel's gap, which the barrier for electrons subtracts, is unchecked, as are the density, the permittivity and the bonds.", "properties": {}}, "caveats": ["By our own rule, a cell is partly crystallised if its cations' strongest Bragg peak is over half a perfect crystal's. Glassy ones have 0.15 to 0.4 of it, and some lie between.", "The hybrid's gaps of these glasses can miss those of real films by about 2 eV either way. Silica's is 9.9 eV against a measured 8.9 (Afanas'ev and Stesmans, 2000)."], "quench_ps": 13.8, "partly_crystallised": false, "density_g_cm3": 4.095, "optical_permittivity_zz": 2.964, "gap_ev": {"r2scan": 4.725, "hse06": 5.968, "dielectric_dependent_pbe0": 7.557, "dielectric_dependent_pbe0_with_vibrations": 7.269}, "cations": {"La": {"anions_around": 7.25, "median_bond_angstrom": 2.502}, "Si": {"anions_around": 4.0, "median_bond_angstrom": 1.628}}, "largest_force_left_ev_angstrom": 0.033, "structure_from_learned_potential": {"lattice_angstrom": [[11.798, 0.0, 0.0], [0.0, 11.798, 0.0], [0.0, 0.0, 11.798]], "sites_fractional": [["O", 0.8997, 0.7903, 0.6867], ["O", 0.4, 0.8735, 0.5785], ["O", 0.1491, 0.5908, 0.0392], ["Si", 0.3615, 0.6784, 0.3482], ["La", 0.8694, 0.776, 0.8839], ["O", 0.9024, 0.5766, 0.86], ["O", 0.8515, 0.8508, 0.2232], ["Si", 0.7653, 0.7395, 0.2099], ["La", 0.6132, 0.7749, 0.4563], ["O", 0.5683, 0.2129, 0.7561], ["La", 0.23, 0.9763, 0.0716], ["O", 0.9647, 0.7531, 0.0585], ["O", 0.2338, 0.6777, 0.3949], ["La", 0.647, 0.0614, 0.8727], ["La", 0.0164, 0.9015, 0.5297], ["La", 0.9997, 0.238, 0.6617], ["Si", 0.1417, 0.6317, 0.4854], ["O", 0.1476, 0.6384, 0.818], ["Si", 0.2972, 0.2272, 0.1089], ["O", 0.4164, 0.3469, 0.8693], ["O", 0.2215, 0.8, 0.9521], ["O", 0.0436, 0.483, 0.7004], ["Si", 0.6115, 0.2894, 0.3926], ["Si", 0.9397, 0.0447, 0.9538], ["O", 0.515, 0.3926, 0.3792], ["O", 0.8371, 0.6312, 0.2478], ["O", 0.0046, 0.9422, 0.8792], ["La", 0.7244, 0.042, 0.2178], ["O", 0.622, 0.2202, 0.2766], ["O", 0.4005, 0.3156, 0.1298], ["O", 0.5643, 0.5446, 0.0626], ["O", 0.8439, 0.1, 0.8793], ["O", 0.1382, 0.8675, 0.6961], ["O", 0.3897, 0.0605, 0.6944], ["O", 0.718, 0.0158, 0.42], ["Si", 0.9583, 0.8678, 0.1337], ["Si", 0.6204, 0.7542, 0.7842], ["O", 0.2409, 0.4572, 0.274], ["O", 0.1807, 0.3041, 0.0698], ["O", 0.5958, 0.2422, 0.9668], ["O", 0.6866, 0.7137, 0.6668], ["La", 0.3294, 0.865, 0.7884], ["O", 0.4632, 0.9482, 0.9145], ["O", 0.0364, 0.7154, 0.486], ["O", 0.6181, 0.9774, 0.0668], ["O", 0.5883, 0.1958, 0.495], ["Si", 0.4532, 0.0077, 0.5907], ["Si", 0.0927, 0.9721, 0.7713], ["O", 0.0077, 0.4748, 0.2595], ["O", 0.4075, 0.0321, 0.4579], ["Si", 0.6789, 0.0889, 0.5279], ["O", 0.2089, 0.9384, 0.4481], ["O", 0.31, 0.1486, 0.9971], ["O", 0.9315, 0.3222, 0.484], ["O", 0.6116, 0.4194, 0.8158], ["La", 0.6053, 0.3511, 0.1241], ["La", 0.4443, 0.53, 0.7727], ["O", 0.4897, 0.7437, 0.7524], ["La", 0.6915, 0.3367, 0.646], ["O", 0.769, 0.1442, 0.6121], ["O", 0.0234, 0.119, 0.4392], ["Si", 0.2108, 0.6636, 0.9396], ["O", 0.1901, 0.2189, 0.6069], ["O", 0.8865, 0.963, 0.0535], ["O", 0.5247, 0.7694, 0.0334], ["O", 0.388, 0.6457, 0.2233], ["O", 0.7337, 0.708, 0.0746], ["O", 0.5901, 0.9996, 0.5976], ["O", 0.403, 0.9288, 0.1331], ["O", 0.3386, 0.6114, 0.9264], ["Si", 0.3387, 0.9048, 0.4536], ["Si", 0.6099, 0.6647, 0.0197], ["Si", 0.8188, 0.7066, 0.6178], ["Si", 0.0734, 0.2573, 0.9944], ["O", 0.2029, 0.6196, 0.6082], ["O", 0.2004, 0.027, 0.8352], ["La", 0.2822, 0.2174, 0.7909], ["Si", 0.1663, 0.5438, 0.7189], ["O", 0.9119, 0.2294, 0.2699], ["La", 0.2285, 0.1541, 0.4247], ["O", 0.0166, 0.0433, 0.6828], ["La", 0.8509, 0.513, 0.4039], ["O", 0.1054, 0.3009, 0.3532], ["O", 0.1006, 0.5044, 0.449], ["O", 0.2636, 0.453, 0.7399], ["La", 0.331, 0.5059, 0.1078], ["Si", 0.5, 0.9062, 0.0424], ["O", 0.7194, 0.3596, 0.4372], ["Si", 0.8663, 0.2867, 0.1505], ["O", 0.5336, 0.469, 0.5904], ["O", 0.6467, 0.6578, 0.8828], ["O", 0.8514, 0.5708, 0.6337], ["O", 0.7804, 0.1927, 0.1036], ["O", 0.0913, 0.2724, 0.8608], ["O", 0.8057, 0.7398, 0.4871], ["O", 0.9653, 0.3233, 0.0558], ["Si", 0.9824, 0.2399, 0.3885], ["O", 0.3986, 0.8146, 0.37], ["O", 0.6549, 0.7852, 0.2738], ["O", 0.0714, 0.9176, 0.1821], ["Si", 0.9134, 0.5035, 0.7449], ["Si", 0.5365, 0.5076, 0.4595], ["La", 0.9539, 0.548, 0.0884], ["O", 0.2625, 0.1479, 0.2162], ["O", 0.8013, 0.406, 0.1688], ["O", 0.0393, 0.1216, 0.0139], ["Si", 0.546, 0.3056, 0.8564], ["O", 0.8614, 0.3779, 0.741], ["O", 0.4419, 0.6104, 0.4409], ["O", 0.688, 0.865, 0.8268], ["O", 0.6511, 0.5774, 0.4285], ["Si", 0.1211, 0.4383, 0.3273]]}, "structure_after_r2scan": {"lattice_angstrom": [[12.058, -0.33, 0.018], [-0.33, 11.494, -0.083], [0.018, -0.083, 11.856]], "sites_fractional": [["O", 0.9068, 0.78, 0.6999], ["O", 0.3842, 0.8873, 0.5871], ["O", 0.1513, 0.5955, 0.0396], ["Si", 0.3694, 0.6803, 0.3569], ["La", 0.8601, 0.7698, 0.8908], ["O", 0.9035, 0.5694, 0.8652], ["O", 0.8537, 0.854, 0.2224], ["Si", 0.7628, 0.7391, 0.2126], ["La", 0.6229, 0.789, 0.4655], ["O", 0.5956, 0.2104, 0.7703], ["La", 0.231, 0.9778, 0.0759], ["O", 0.9593, 0.7463, 0.061], ["O", 0.2427, 0.6744, 0.4018], ["La", 0.6734, 0.0807, 0.9052], ["La", 0.0205, 0.8756, 0.5261], ["La", 0.9811, 0.2219, 0.651], ["Si", 0.1516, 0.6128, 0.486], ["O", 0.144, 0.6347, 0.8194], ["Si", 0.2935, 0.2352, 0.1039], ["O", 0.4204, 0.3377, 0.8489], ["O", 0.2233, 0.8068, 0.9483], ["O", 0.0379, 0.4829, 0.6952], ["Si", 0.6217, 0.2934, 0.3956], ["Si", 0.953, 0.0373, 0.9443], ["O", 0.5277, 0.3939, 0.3771], ["O", 0.8264, 0.6268, 0.2472], ["O", 0.01, 0.9308, 0.8715], ["La", 0.7258, 0.0368, 0.2302], ["O", 0.6334, 0.2215, 0.2801], ["O", 0.3975, 0.329, 0.1244], ["O", 0.5545, 0.5473, 0.061], ["O", 0.8681, 0.101, 0.8697], ["O", 0.14, 0.8542, 0.6865], ["O", 0.3931, 0.0867, 0.6959], ["O", 0.7063, 0.0053, 0.4289], ["Si", 0.9569, 0.8684, 0.1308], ["Si", 0.6204, 0.7674, 0.7869], ["O", 0.2332, 0.4544, 0.258], ["O", 0.1832, 0.3109, 0.0619], ["O", 0.5893, 0.2622, 0.9767], ["O", 0.6898, 0.7189, 0.6742], ["La", 0.337, 0.879, 0.7939], ["O", 0.4683, 0.9555, 0.9224], ["O", 0.0367, 0.6768, 0.4788], ["O", 0.6146, 0.9821, 0.0822], ["O", 0.5941, 0.1986, 0.4975], ["Si", 0.4469, 0.0242, 0.5936], ["Si", 0.0936, 0.9595, 0.7601], ["O", 0.0094, 0.4854, 0.2697], ["O", 0.4008, 0.0453, 0.4622], ["Si", 0.6751, 0.0893, 0.5334], ["O", 0.2084, 0.9314, 0.4404], ["O", 0.3043, 0.1513, 0.9944], ["O", 0.9311, 0.3149, 0.4718], ["O", 0.6088, 0.4317, 0.8135], ["La", 0.5966, 0.3644, 0.1374], ["La", 0.443, 0.5312, 0.7687], ["O", 0.494, 0.7551, 0.748], ["La", 0.6917, 0.3475, 0.6498], ["O", 0.7714, 0.1479, 0.6095], ["O", 0.008, 0.1056, 0.4268], ["Si", 0.2107, 0.6663, 0.936], ["O", 0.1738, 0.2156, 0.5953], ["O", 0.8906, 0.9538, 0.0407], ["O", 0.5188, 0.7724, 0.0392], ["O", 0.3952, 0.651, 0.2314], ["O", 0.7251, 0.7142, 0.0784], ["O", 0.5792, 0.0025, 0.5986], ["O", 0.3986, 0.9304, 0.1374], ["O", 0.3353, 0.6188, 0.9181], ["Si", 0.3359, 0.9099, 0.4579], ["Si", 0.6031, 0.6722, 0.0212], ["Si", 0.8178, 0.7031, 0.6284], ["Si", 0.0753, 0.2566, 0.9914], ["O", 0.2063, 0.6163, 0.6107], ["O", 0.1981, 0.0279, 0.82], ["La", 0.2657, 0.2264, 0.78], ["Si", 0.1631, 0.5402, 0.7196], ["O", 0.8928, 0.213, 0.2607], ["La", 0.2134, 0.1521, 0.4184], ["O", 0.0167, 0.025, 0.6718], ["La", 0.8642, 0.5266, 0.4114], ["O", 0.0914, 0.2879, 0.3276], ["O", 0.1279, 0.4767, 0.4513], ["O", 0.2557, 0.4493, 0.7425], ["La", 0.3305, 0.5193, 0.1043], ["Si", 0.496, 0.9117, 0.0495], ["O", 0.7259, 0.3712, 0.443], ["Si", 0.8594, 0.2732, 0.1378], ["O", 0.5291, 0.4658, 0.5907], ["O", 0.6388, 0.6681, 0.8852], ["O", 0.8415, 0.5623, 0.6429], ["O", 0.7784, 0.1717, 0.0844], ["O", 0.0839, 0.2749, 0.8584], ["O", 0.82, 0.7455, 0.4997], ["O", 0.969, 0.3136, 0.0581], ["Si", 0.9717, 0.2279, 0.3754], ["O", 0.4071, 0.8209, 0.3833], ["O", 0.6617, 0.7907, 0.2815], ["O", 0.0684, 0.9223, 0.1801], ["Si", 0.9137, 0.4976, 0.7483], ["Si", 0.5414, 0.5118, 0.4633], ["La", 0.9602, 0.5425, 0.0907], ["O", 0.2599, 0.1553, 0.2121], ["O", 0.8019, 0.3955, 0.1533], ["O", 0.0503, 0.1149, 0.0116], ["Si", 0.5496, 0.3091, 0.8563], ["O", 0.8607, 0.3664, 0.7439], ["O", 0.4478, 0.6103, 0.4443], ["O", 0.692, 0.8799, 0.8328], ["O", 0.6554, 0.5892, 0.4419], ["Si", 0.12, 0.4301, 0.3199]]}, "run_times": ["r²SCAN and HSE06 on the channel in our DFT code, 2 runs (3 to 12 atoms): 24 to 45 s each on 16 vCPUs (AMD EPYC, Intel Xeon).", "melt, quench and vibrations of the glass with PET-MAD, 6 runs (112 atoms): 1,949 to 2,708 s each on 4 vCPUs (AMD EPYC).", "r²SCAN relaxation of the glass in our DFT code, 6 runs (112 atoms): 209 to 543 s each on 16 vCPUs (AMD EPYC).", "levels of the glass in our DFT code, once with HSE06 and twice with dielectric-dependent PBE0, 6 runs (112 atoms): 307 to 638 s each on 16 vCPUs (AMD EPYC).", "melt and quench of the film with PET-MAD, 16 runs (138 atoms): 1,611 to 3,012 s each on 4 vCPUs (AMD EPYC).", "relaxation of the sheet on the film with PET-MAD and D3, 16 runs (174 atoms): 402 to 832 s each on 4 vCPUs (AMD EPYC).", "r²SCAN+rVV10 relaxation of the stack in our DFT code, 16 runs (174 atoms): 75 to 143 s each on 16 vCPUs (AMD EPYC, Intel Xeon)."]}